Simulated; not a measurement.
{"formula": "YCoAl2", "space_group": "Cmcm", "property": "shifts of the vibrations at Γ with pressure", "method": {"name": "harmonic modes at Γ, from force constants by perturbation theory in r²SCAN, in cells with 2% less and more volume, with the shape and atoms relaxed", "program": "The DFT code, with our own scripts for the modes and their slopes", "known_error": "In our only test on a metal, Sb, the slope was nearly twice the measured one, while in 14 insulators without moments, half of 62 measured slopes, all under 10 cm⁻¹ per GPa, were met within 0.4."}, "notes": ["A Grüneisen parameter is −d ln ν/d ln V, and a slope is that times the frequency over the bulk modulus, both at zero pressure and 0 K.", "In our tests, two codes' Grüneisen parameters differed by up to 0.15 for lines above 170 cm⁻¹, and mostly by up to 0.4 for those from 90 to 150, and none under 90 was compared. For a line near 90 cm⁻¹ that pressure softens fast, they were −5.9 and −4.4.", "In our tests on 20 non-magnetic metals in r²SCAN, 1.5 times the k-points along each axis changed the highest line's Grüneisen parameter by 3% or less in 18, and by 10 and 14% in the other two.", "The k-points can move a metal's low modes far: in our tests a denser mesh raised one by half in one metal, and made a large imaginary one real in another.", "The remaining notes are on the crystal's structure and ground state.", "r²SCAN puts the magnetic metals Cr, Fe and Co too low in energy beside many of their compounds, so one that has been made can seem unstable, most of all where that element is among its competing phases."], "caution": "Some of these results are doubtful; see the notes after them.", "structure": {"cell": {"a": 4.004, "b": 10.134, "c": 6.959}, "sites": [["Y", "4c", 0, 0.0581, 0.25], ["Co", "4c", 0, 0.7843, 0.25], ["Al", "8f", 0, 0.3352, 0.0568]], "relaxed_in": "r²SCAN", "starting_structure": "a calculated one from the Materials Project"}, "values": {"highest_mode_slope_cm-1_per_GPa": 3.7, "highest_mode_gruneisen_parameter": 0.97, "least_gruneisen_parameter_of_modes_from_50_cm-1": 0.45, "modes": [{"frequency_cm-1": 114, "symmetry": "B1g", "allowed_in": "Raman", "gruneisen_parameter": 2.0, "slope_cm-1_per_GPa": 2.5, "kinetic_energy_and_motion": "Y 96%"}, {"frequency_cm-1": 133, "symmetry": "Ag", "allowed_in": "Raman", "gruneisen_parameter": 0.9, "slope_cm-1_per_GPa": 1.4, "kinetic_energy_and_motion": "Y 83%"}, {"frequency_cm-1": 134, "symmetry": "B3u", "allowed_in": "infrared", "gruneisen_parameter": 1.9, "slope_cm-1_per_GPa": 2.7, "kinetic_energy_and_motion": "Y 53%, Co 40%"}, {"frequency_cm-1": 140, "symmetry": "B1u", "allowed_in": "infrared", "gruneisen_parameter": 1.4, "slope_cm-1_per_GPa": 2.1, "kinetic_energy_and_motion": "Y 49%, Co 36%"}, {"frequency_cm-1": 144, "symmetry": "B3g", "allowed_in": "Raman", "gruneisen_parameter": 1.4, "slope_cm-1_per_GPa": 2.1, "kinetic_energy_and_motion": "Y 94%"}, {"frequency_cm-1": 160, "symmetry": "B2u", "allowed_in": "infrared", "gruneisen_parameter": 2.5, "slope_cm-1_per_GPa": 4.4, "kinetic_energy_and_motion": "Co 59%, Y 41%"}, {"frequency_cm-1": 162, "symmetry": "Ag", "allowed_in": "Raman", "gruneisen_parameter": 1.4, "slope_cm-1_per_GPa": 2.4, "kinetic_energy_and_motion": "Co 93%"}, {"frequency_cm-1": 181, "symmetry": "B1g", "allowed_in": "Raman", "gruneisen_parameter": 0.48, "slope_cm-1_per_GPa": 0.9, "kinetic_energy_and_motion": "Co 85%"}, {"frequency_cm-1": 206, "symmetry": "B3g", "allowed_in": "Raman", "gruneisen_parameter": 0.45, "slope_cm-1_per_GPa": 1.0, "kinetic_energy_and_motion": "Co 64%, Al 34%"}, {"frequency_cm-1": 226, "symmetry": "B1u", "allowed_in": "infrared", "gruneisen_parameter": 0.92, "slope_cm-1_per_GPa": 2.2, "kinetic_energy_and_motion": "Al 93%"}, {"frequency_cm-1": 250, "symmetry": "Au", "allowed_in": "neither Raman nor infrared", "gruneisen_parameter": 1.25, "slope_cm-1_per_GPa": 3.4, "kinetic_energy_and_motion": "Al 100%"}, {"frequency_cm-1": 254, "symmetry": "B3g", "allowed_in": "Raman", "gruneisen_parameter": 1.53, "slope_cm-1_per_GPa": 4.2, "kinetic_energy_and_motion": "Al 78%, Co 19%"}, {"frequency_cm-1": 262, "symmetry": "B2u", "allowed_in": "infrared", "gruneisen_parameter": 0.94, "slope_cm-1_per_GPa": 2.6, "kinetic_energy_and_motion": "Al 74%"}, {"frequency_cm-1": 263, "symmetry": "Ag", "allowed_in": "Raman", "gruneisen_parameter": 1.25, "slope_cm-1_per_GPa": 3.5, "kinetic_energy_and_motion": "Al 89%"}, {"frequency_cm-1": 289, "symmetry": "B3g", "allowed_in": "Raman", "gruneisen_parameter": 1.05, "slope_cm-1_per_GPa": 3.3, "kinetic_energy_and_motion": "Al 85%"}, {"frequency_cm-1": 295, "symmetry": "B3u", "allowed_in": "infrared", "gruneisen_parameter": 1.15, "slope_cm-1_per_GPa": 3.7, "kinetic_energy_and_motion": "Al 66%, Co 31%"}, {"frequency_cm-1": 297, "symmetry": "B1u", "allowed_in": "infrared", "gruneisen_parameter": 1.22, "slope_cm-1_per_GPa": 3.9, "kinetic_energy_and_motion": "Al 66%, Co 31%"}, {"frequency_cm-1": 323, "symmetry": "B2g", "allowed_in": "Raman", "gruneisen_parameter": 0.73, "slope_cm-1_per_GPa": 2.5, "kinetic_energy_and_motion": "Al 100%"}, {"frequency_cm-1": 330, "symmetry": "B1g", "allowed_in": "Raman", "gruneisen_parameter": 0.91, "slope_cm-1_per_GPa": 3.2, "kinetic_energy_and_motion": "Al 86%"}, {"frequency_cm-1": 331, "symmetry": "B2u", "allowed_in": "infrared", "gruneisen_parameter": 0.95, "slope_cm-1_per_GPa": 3.4, "kinetic_energy_and_motion": "Al 99%"}, {"frequency_cm-1": 356, "symmetry": "Ag", "allowed_in": "Raman", "gruneisen_parameter": 0.97, "slope_cm-1_per_GPa": 3.7, "kinetic_energy_and_motion": "Al 99%"}], "bulk_modulus_GPa": 93, "percent_change_of_axes_for_1_percent_of_volume": {"a": 0.21, "b": 0.54, "c": 0.25}}, "ground_state": {"method": "r²SCAN", "program": "dft", "energy_above_hull_meV_per_atom": 15, "magnetic_order": "none"}, "notes_on_the_results": {"notes": ["If it's really a metal, free electrons largely hide the infrared lines.", "A separate calculation of its harmonic spectrum, by frozen waves, found no imaginary mode at its own wavevectors."]}, "run_times": {"this_property": ["r²SCAN relaxation in a fixed cell, 8 runs (8 atoms, 600 k-points): from 7 s (2 steps) to 18 s (4 steps) on 16 vCPUs, summing to 99 s.", "r²SCAN DFPT Γ-point phonons with their ground state, 3 runs (8 atoms, 600 k-points): 4.8 to 5.4 min each on 16 vCPUs (AMD EPYC), summing to 16 min.", "Together these used 4.6 vCPU-hours."]}}